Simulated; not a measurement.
{"formula": "AuSc7S5", "space_group": "Cmcm", "property": "orbital make-up of the electronic states", "method": {"name": "r²SCAN, with Löwdin's projections of the states", "program": "our DFT code", "known_error": "In our tests on 61 crystals, our DFT code and VASP agreed within 0.05 eV on a centre and 1 point on a share nine times in ten, but another choice of orbitals often changes a share by 10 to 60% of itself, and typically moves a centre by 0.1 eV, or by 0.3 for an early metal's d and 0.7 for a metal's p."}, "notes": ["Our DFT code projects the states on free atoms' orbitals, made orthogonal by Löwdin's method, and our own script averages over energy, so counts and shares are approximate.", "A shell's centre is the mean energy of the middle 80% of its filled states, over all its element's atoms, and its marks are the means around their 10% and 90% points. Its count includes its share of the bonds, so a formally empty shell has one too.", "Energies are from the Fermi level, and states are counted down to −12 eV, or −17 for Sc 3d and S 3p. A shell may have gaps between its marks, so its centre is a mean and needn't be a level. Weight in a distant band can pull a mark far out, and the centre too.", "Densities of states are of both spins, and are converged to about 5%, except beside narrow peaks and in dips. Those at the Fermi level are averaged over about 0.1 eV, so beside a steep edge they take in its tail.", "The rest of the states lies in shells that aren't named, such as most elements' outer s, or in no orbital, as between the atoms. Most metals' empty p shells aren't projected on, so their neighbours' counts and shares take in part of that weight.", "The d shell of Sc is wide enough to take in part of the neighbours' states, so its weight in the filled states and at the Fermi level can be too high.", "These states are calculated without spin–orbit coupling, which would split Au 5d."], "structure": {"cell": {"a": 3.657, "b": 12.12, "c": 21.986}, "sites": [["Au", "4c", 0, 0.1993, 0.25], ["Sc", "4c", 0, 0.5241, 0.25], ["Sc", "8f", 0, 0.0901, 0.1102], ["Sc", "8f", 0, 0.1849, 0.6766], ["Sc", "8f", 0, 0.3618, 0.0363], ["S", "4a", 0, 0, 0], ["S", "8f", 0, 0.2752, 0.5716], ["S", "8f", 0, 0.4519, 0.1412]], "relaxed_in": "r²SCAN", "starting_structure": "a calculated one from the Alexandria database"}, "values": {"filled_shells": {"Au 5d": {"electrons_per_atom": 9.5, "centre_eV": -5.14, "lower_mark_eV": -5.6, "upper_mark_eV": -4.7}, "Sc 3d": {"electrons_per_atom": 2.0, "centre_eV": -2.98, "lower_mark_eV": null, "upper_mark_eV": -0.3}, "S 3p": {"electrons_per_atom": 4.8, "centre_eV": -5.61, "lower_mark_eV": -6.9, "upper_mark_eV": -4.5}}, "states_at_the_fermi_level_per_eV_per_atom": 0.55, "mean_states_per_eV_per_atom_in_ranges_from_the_fermi_level": {"−1.5 to 0 eV": 0.48, "−0.3 to 0 eV": 0.47, "0 to 0.3 eV": 0.66, "0 to 1.5 eV": 0.85}, "shares_at_the_fermi_level_percent": {"Sc 3d": 83, "S 3p": 5, "Au 5d": 1, "the rest": 11}, "states_at_the_fermi_level_per_eV_per_atom_of_its_element": {"Au 5d": 0.099, "Sc 3d": 0.84, "S 3p": 0.065}}, "ground_state": {"method": "r²SCAN", "program": "our DFT code", "energy_above_hull_meV_per_atom": 5, "magnetic_order": "none"}, "notes_on_the_results": {"notes": ["Part of Sc 3d lies far down, among the s bands, which pull its lower mark down to −8.6 eV, so that isn't given as a value.", "Within 1.5 eV of the Fermi level the density of states, per eV and atom and averaged over about 0.1 eV, is highest (1.32) at the upper end of that range. Within 1.5 eV of the Fermi level it is lowest (0.31) at the lower end of that range."]}, "run_times": {"this_property": ["Our DFT code, r²SCAN single point with density of states (26 atoms, 300 k-points, 1,083-point k-mesh for the density of states): 2.0 min on 16 vCPUs (AMD EPYC)."]}}